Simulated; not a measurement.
{"formula": "TiSb3S8", "space_group": "R-3m", "property": "orbital make-up of the electronic states", "method": {"name": "r²SCAN+rVV10, with Löwdin's projections of the states", "program": "our DFT code", "known_error": "In our tests on 61 crystals, our DFT code and VASP agreed within 0.05 eV on a centre and 1 point on a share nine times in ten, but another choice of orbitals often changes a share by 10 to 60% of itself, and typically moves a centre by 0.1 eV, or by 0.3 for an early metal's d and 0.7 for a metal's p."}, "notes": ["Our DFT code projects the states on free atoms' orbitals, made orthogonal by Löwdin's method, and our own script averages over energy, so counts and shares are approximate.", "A shell's centre is the mean energy of the middle 80% of its filled states, over all its element's atoms, and its marks are the means around their 10% and 90% points. Its count includes its share of the bonds, so a formally empty shell has one too.", "Energies are from the Fermi level, and states are counted down to −17 eV. A shell may have gaps between its marks, so its centre is a mean and needn't be a level. Weight in a distant band can pull a mark far out, and the centre too.", "Densities of states are of both spins, and are converged to about 5%, except beside narrow peaks and in dips. Those at the Fermi level are averaged over about 0.1 eV, so beside a steep edge they take in its tail.", "The rest of the states lies in shells that aren't named, such as most elements' outer s, or in no orbital, as between the atoms. Most metals' empty p shells aren't projected on, so their neighbours' counts and shares take in part of that weight.", "These states are calculated without spin–orbit coupling, which would split Sb 5p."], "values": {"filled_shells": {"Ti 3d": {"electrons_per_atom": 2.6, "centre_eV": -2.81, "lower_mark_eV": null, "upper_mark_eV": -0.3}, "Sb 5s": {"electrons_per_atom": 1.7, "centre_eV": -9.62, "lower_mark_eV": -15.0, "upper_mark_eV": -2.1}, "Sb 5p": {"electrons_per_atom": 2.4, "centre_eV": null, "lower_mark_eV": null, "upper_mark_eV": -3.3}, "S 3p": {"electrons_per_atom": 4.5, "centre_eV": -3.18, "lower_mark_eV": -6.2, "upper_mark_eV": -1.4}}, "states_at_the_fermi_level_per_eV_per_atom": 0.26, "mean_states_per_eV_per_atom_in_ranges_from_the_fermi_level": {"−1.5 to 0 eV": 0.27, "−0.3 to 0 eV": 0.26, "0 to 0.3 eV": 0.33, "0 to 1.5 eV": 0.32}, "shares_at_the_fermi_level_percent": {"S 3p": 50, "Ti 3d": 24, "Sb 5s": 20, "Sb 5p": 3, "the rest": 3}, "states_at_the_fermi_level_per_eV_per_atom_of_its_element": {"Ti 3d": 0.73, "Sb 5s": 0.2, "Sb 5p": 0.027, "S 3p": 0.19}}, "structure": {"cell": {"a": 7.314, "c": 17.761}, "sites": [["Ti", "3a", 0, 0, 0], ["Sb", "9e", 0.5, 0, 0], ["S", "6c", 0, 0, 0.2459], ["S", "18h", 0.1576, 0.8424, 0.0801]], "relaxed_in": "r²SCAN+rVV10", "starting_structure": "a calculated one from the Alexandria database"}, "ground_state": {"method": "r²SCAN+rVV10", "program": "our DFT code", "energy_above_hull_meV_per_atom": 61, "magnetic_order": "none"}, "notes_on_the_results": {"notes": ["Part of Sb 5p lies far down, among the s bands, which pull its lower mark down to −13.7 eV, and can pull its centre too, which comes out at −6.36 eV, so neither is given as a value.", "Part of Ti 3d lies far down, among the s bands, which pull its lower mark down to −8.2 eV, so that isn't given as a value.", "Within 1.5 eV of the Fermi level the density of states, per eV and atom and averaged over about 0.1 eV, is highest (0.68) at +1.45 eV. Unaveraged, it is under 0.002, as in a gap or a very light band, from about +0.78 to +1.13 eV.", "The remaining notes are on the crystal's structure and ground state.", "The crystal's relaxation began in space group C2/m with 12 atoms in the primitive cell, and ended within 0.03 Å of the higher symmetry of space group R-3m."]}, "run_times": {"this_property": ["Our DFT code, r²SCAN+rVV10 single point with density of states (12 atoms, 6×6×6 k-mesh, 11×11×11 k-mesh for the density of states): 22 s on 16 vCPUs (AMD EPYC)."]}}